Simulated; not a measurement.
{"formula": "SrAuIn3", "space_group": "I4mm", "property": "phonon-limited electrical resistivity", "method": {"name": "Harmonic phonons and their coupling to the electrons by linear response in PBEsol, with spin–orbit coupling, and then the Boltzmann equation, whose result our own script scales to the converged plasma energy", "program": "dft", "known_error": "In our tests on 16 heavy metals it gave 0.6 to 1.3 times the measured resistivities, and typically 0.85 times."}, "notes": ["The mesh of phonons stands for a supercell 11 Å wide. The electrons' smearing of 0.4 eV, with which the phonons were calculated, can hide a weak charge-density wave. For the sums over the Fermi surface, the phonons and their coupling were interpolated onto a much denser mesh.", "The resistivity that is given without an axis is the inverse of the conductivity's mean over directions, the mean free path is a mean too, and the plasma energy a root mean square.", "In our tests on 19 superconductors, which were without spin–orbit coupling, λ in PBEsol missed the value inferred from experiment by a factor of 1.4 on average.", "It's in PBEsol since we don't run r²SCAN's linear response with spin–orbit coupling."], "caution": "Some of these results are doubtful; see the notes after them.", "values": {"resistivity_300K_microohm_cm": 17, "resistivity_by_axis_300K_microohm_cm": {"a": 15, "c": 19}, "resistivity_rise_300K_percent_per_K": 0.34, "resistivity_77K_microohm_cm": 3.6, "resistivity_of_8nm_wire_along_best_of_three_axes_300K_microohm_cm": 30, "current_weighted_mean_free_path_300K_nm": 9.0, "drude_lifetime_300K_fs": 9.9, "electronic_thermal_conductivity_by_wiedemann_franz_300K_W_per_m_K": 44, "plasma_energy_eV": 5.5, "plasma_energy_by_axis_eV": {"a": 5.6, "c": 5.1}, "root_mean_square_fermi_speed_1e6_m_per_s": 0.86, "states_of_both_spins_at_fermi_level_per_eV_per_atom": 0.4, "electron_phonon_coupling_lambda": 0.43, "transport_electron_phonon_coupling": 0.42, "phonon_energy_below_which_half_of_the_transport_coupling_lies_meV": 8.3, "phonon_energy_below_which_half_of_the_resistivity_at_77K_lies_meV": 6.7}, "structure": {"cell": {"a": 4.619, "c": 12.396}, "sites": [["Sr", "2a", 0, 0, 0], ["Au", "2a", 0, 0, 0.3964], ["In", "2a", 0, 0, 0.6135], ["In", "4b", 0, 0.5, 0.2652]], "relaxed_in": "r²SCAN", "starting_structure": "a calculated one from the Materials Project"}, "ground_state": {"method": "r²SCAN", "program": "dft", "energy_above_hull_meV_per_atom": 0, "magnetic_order": "none"}, "notes_on_the_results": {"notes": ["The values aren't for the structure given, but for the one to which it relaxes again in PBEsol without spin–orbit coupling, where its volume is 2.5% smaller.", "In μΩ cm, the resistivity is 1207 times the transport coupling, λ_tr, over the square of the plasma energy in eV, times 0.99 for how fully 300 K excites the phonons, and times 1.00 for the rest: the current favours the states that scatter least, and the bands change within kT of the Fermi level. The rise with temperature and the value at 77 K are by Ziman's formula, which at 77 K lay 10 to 80% above the full Boltzmann equation in our tests.", "The wire is a square one along a, the best of three directions at right angles, whose walls scatter every electron diffusely. Wires in other directions may differ: in our two tests on cubic metals, they gave up to 7% more in NiAl, and about twice as much in ReO₃.", "The mean free path isn't scaled to the converged plasma energy, and its convergence with the mesh for the Fermi surface wasn't checked. With an eighth of the points on the mesh for the Fermi surface, the resistivity comes out 1% higher, and the wire's differs by 1%. The full mesh's density of states is within 3% of the converged one. The phonons' own mesh wasn't refined. The phonons were calculated directly at none of the wavevectors that would double the primitive cell, so an instability there could be missed."]}, "run_times": {"this_property": ["PBEsol single point, 2 runs (5 atoms): 5 s (75 k-points) and 11 s (800 k-points) on 4 vCPUs (Intel Xeon).", "PBEsol relaxation, 2 runs (5 atoms): 17 s (256 k-points, 6 steps) and 34 s (800 k-points, 8 steps) on 4 vCPUs (Intel Xeon).", "PBEsol+SOC DFPT electron–phonon coupling with its ground state, Boltzmann resistivity and Eliashberg equations (5 atoms, 243 k-points, 9-point q-mesh, 4,608-point fine k- and q-mesh): 55 min on 60 vCPUs (Intel Xeon).", "Together these used 55 vCPU-hours."]}}